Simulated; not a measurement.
{"formula": "LiNiCr4Se8", "space_group": "F-43m", "property": "relaxed structure and formation energy", "method": {"name": "r²SCAN", "program": "dft", "known_error": "On magnetic metals in our tests, it missed measured formation enthalpies by 0.08 eV per atom and volumes by 2% on average. Its competing phases and elements may have used any of our builds. Put on one zero, their energies agreed within 0.13 meV per atom in nine of ten, but about one magnetic run in fifty ended in another state."}, "notes": ["A learned potential took the relaxation's first steps, and DFT finished it. No distortion of lower symmetry was looked for, except any that an order of spins or orbitals brings, so the crystal may be unstable against one.", "The hull is built from a list of measured and predicted phases of these elements, in the same method. Most of those were relaxed by a learned potential and then loosely by DFT, which in a few left the potential's cell as it was.", "In our tests the cohesive energies of 22 transition metals missed by 0.4 eV per atom on average, and a compound carries its elements' errors in proportion.", "A label such as Se1 counts that element's sites, in the structure's order.", "Our list of phases has no other structure of this formula, so none was compared.", "Without a U, r²SCAN can turn an insulating sulfide or selenide with moments into a metal, as r²SCAN did GaV₄S₈ in our tests, though most such metals had no gap in HSE06 either.", "r²SCAN can give a metal moments that are too large, or that the real one lacks, and can choose the wrong order."], "caution": "Some of these results are doubtful; see the notes after them.", "values": {"formation_energy_eV_per_atom": -0.807, "energy_above_hull_meV_per_atom": 23, "cohesive_energy_eV_per_atom": 3.69, "band_gap_eV": 0.0, "states_at_fermi_level_per_eV_per_atom": 0.25, "unenhanced_sommerfeld_coefficient_mJ_per_K2_per_mol_of_atoms": 0.58, "density_g_per_cm3": 5.29, "volume_Å3_per_atom": 20.29, "magnetic_order": "ferrimagnetic", "kind_of_order_is_decided_in_this_method": true, "net_moment_μB_per_formula_unit": 9.17, "dimensions_of_bonding": 3, "is_polar": false, "nearest_neighbours_Å": {"Ni–Se": 2.37, "Li–Se": 2.44, "Cr–Se": 2.49}, "neighbours": {"Li": "4 Se at 2.44 Å [LiSe₄ tetrahedron]", "Ni": "4 Se at 2.37 Å [NiSe₄ tetrahedron]", "Cr": "6 Se (3 at 2.49 and 3 at 2.57 Å) [CrSe₆ octahedron, angles 86 to 94°]", "Se1": "1 Ni at 2.37 Å and 3 Cr at 2.57 Å", "Se2": "1 Li at 2.44 Å and 3 Cr at 2.49 Å"}, "shortest_distances_of_other_pairs_Å": {"Cr–Cr": 3.63}, "lowest_mixture_of_other_formulas": [{"formula": "Cr2Se3", "space_group": "R-3", "share_of_atoms": 0.536, "formation_energy_eV_per_atom": -0.834, "structure_is_from": "the Materials Project"}, {"formula": "LiCrSe2", "space_group": "P-3m1", "share_of_atoms": 0.286, "formation_energy_eV_per_atom": -1.118, "structure_is_by_analogy": true}, {"formula": "Ni3Se4", "space_group": "Fd-3m", "share_of_atoms": 0.125, "formation_energy_eV_per_atom": -0.368, "structure_is_from": "the Materials Project"}, {"formula": "NiSe2", "space_group": "Pa-3", "share_of_atoms": 0.054, "formation_energy_eV_per_atom": -0.325, "structure_is_from": "the Materials Project"}], "energy_above_that_mixture_meV_per_atom": 23}, "structure": {"cell": {"a": 10.435}, "sites": [["Li", "4a", 0, 0, 0], ["Ni", "4c", 0.25, 0.25, 0.25], ["Cr", "16e", 0.6271, 0.6271, 0.6271], ["Se", "16e", 0.3813, 0.3813, 0.3813], ["Se", "16e", 0.8652, 0.8652, 0.8652]], "relaxed_in": "r²SCAN", "before_relaxation": {"source": "a calculated one, made by putting other elements into a structure from the Materials Project or the Crystallography Open Database and relaxing it with the learned potential PET-OMat", "space_group": "F-43m", "cell": {"a": 10.421}, "sites": [["Li", "4a", 0, 0, 0], ["Ni", "4c", 0.25, 0.25, 0.25], ["Cr", "16e", 0.6264, 0.6264, 0.6264], ["Se", "16e", 0.381, 0.381, 0.381], ["Se", "16e", 0.8653, 0.8653, 0.8653]]}}, "notes_on_the_results": {"notes": ["The states at the Fermi level are averaged over about 0.1 eV. Its bands overlap so little that this average may be what gives it most of them, so they and the Sommerfeld coefficient are only rough.", "Through its 4 Se, Li shares corners with 12 Cr. Through its 4 Se, Ni shares corners with 12 Cr. Through its 6 Se, Cr shares edges with 6 Cr, and corners with 3 Li and 3 Ni.", "The formation energy is relative to bcc Li, ferromagnetic fcc Ni, antiferromagnetic bcc Cr and trigonal Se.", "It has no gap, as the valence and conduction bands overlap, by at least 0.17 eV."]}, "run_times": {"relaxation_and_ground_state": ["The learned potential PET-OMat, first guess at the structure, which DFT may not use (14 atoms): 13 s on 4 vCPUs (AMD EPYC).", "r²SCAN single point, 4 runs (14 atoms, 4×4×4 k-mesh, spin-polarised): from 57 s to 4.9 min (light settings) on 4 vCPUs (Intel Xeon), summing to 9.0 min.", "r²SCAN relaxation, 4 runs (14 atoms, spin-polarised): from 22 s (5×5×5 k-mesh, 4 steps) to 48 s (5×5×5 k-mesh, 7 steps) on 16 vCPUs (Intel Xeon), summing to 2.5 min.", "r²SCAN single point, 14 runs (14 atoms): from 15 s (5×5×5 k-mesh, light settings) to 95 s (7×7×7 k-mesh, spin-polarised) on 4 vCPUs (Intel Xeon), summing to 12 min.", "r²SCAN single point, 5 runs (spin-polarised, light settings): from 13 s to 30 s (both of those: 28 atoms, 64 k-points) on 16 vCPUs, summing to 2.0 min.", "r²SCAN single point with band energies, 3 runs (14 atoms, 7×7×7 k-mesh, spin-polarised): from 24 s (bands at 18 k-points) to 52 s (bands at 108 k-points) on 16 vCPUs (Intel Xeon), summing to 1.9 min.", "Together these used 3.1 vCPU-hours."]}}